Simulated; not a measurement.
{"formula": "Al2O3", "space_group": "C2/c", "property": "spin–orbit splittings at the band edges", "method": {"name": "r²SCAN with spin–orbit coupling", "program": "dft", "known_error": "In our tests on 11 semiconductors with no atom heavier than tellurium, r²SCAN's split-off energies were typically 5% under the measured ones (in Carrier and Wei, arXiv:cond-mat/0403409), while its gaps are usually too narrow, and its spin splittings have had only one test against measurement (Sakano et al., arXiv:1205.3005)."}, "notes": ["The bands, and so the gap, were made self-consistent with spin–orbit coupling, with no atom moved.", "The crystal has an inversion, which with time reversal keeps every level twofold, so no band's spins are split.", "The remaining notes are on the crystal's structure and ground state.", "The gap in r²SCAN is typically 20 to 30% too narrow, by our tests."], "values": {"r²SCAN_gap_without_the_coupling_eV": 5.76, "r²SCAN_gap_with_the_coupling_eV": 5.77, "valence_top_at": "Γ", "conduction_bottom_at": "Γ", "valence_spin_splitting_meV": 0, "valence_spin_splitting_coefficient_α_eV_Å": 0, "conduction_spin_splitting_meV": 0, "conduction_spin_splitting_coefficient_α_eV_Å": 0}, "measured": ["Measured on Al2O3 (α, R-3c): band gap 8.8 eV (300 K).", "Measured on Al2O3 (phase not stated): band gap 8.85 eV (perpendicular orientation).", "Measured on Al2O3 (phase not stated): band gap 8.9 eV."], "structure": {"cell": {"a": 11.303, "b": 11.2, "c": 11.996, "beta": 102.61}, "sites": [["Al", "4e", 0, 0.1921, 0.25], ["Al", "4e", 0, 0.7023, 0.25], ["Al", "8f", 0.0736, 0.1904, 0.0004], ["Al", "8f", 0.1006, 0.445, 0.1638], ["Al", "8f", 0.1093, 0.0583, 0.6674], ["Al", "8f", 0.1594, 0.3171, 0.4264], ["Al", "8f", 0.162, 0.4305, 0.921], ["Al", "8f", 0.163, 0.0512, 0.4169], ["Al", "8f", 0.2455, 0.304, 0.7488], ["O", "8f", 0.0406, 0.0584, 0.9161], ["O", "8f", 0.042, 0.1908, 0.4129], ["O", "8f", 0.0513, 0.3123, 0.9093], ["O", "8f", 0.0521, 0.4394, 0.4072], ["O", "8f", 0.1232, 0.0718, 0.2578], ["O", "8f", 0.1246, 0.1945, 0.7373], ["O", "8f", 0.1256, 0.3066, 0.2531], ["O", "8f", 0.1272, 0.4242, 0.7522], ["O", "8f", 0.2082, 0.4478, 0.0783], ["O", "8f", 0.2118, 0.1728, 0.0954], ["O", "8f", 0.2173, 0.0621, 0.5779], ["O", "8f", 0.2344, 0.3116, 0.5846]], "relaxed_in": "r²SCAN", "starting_structure": "a calculated one from the Open Quantum Materials Database"}, "ground_state": {"method": "r²SCAN", "program": "dft", "energy_above_hull_meV_per_atom": 21, "magnetic_order": "none"}, "notes_on_the_results": {"notes": ["Without the coupling, neither edge is a threefold level that lies clear of the other bands, so no split-off energy is given.", "The remaining notes are on the crystal's structure and ground state.", "The crystal lies 21 meV per atom above another structure of this formula, a measured one (COD 2300448) in space group R-3c."]}, "run_times": {"this_property": ["r²SCAN+SOC single point with band energies (80 atoms, 16 k-points, with a search for the band edges over many further k-points): 88 s on 16 vCPUs (Intel Xeon)."]}}